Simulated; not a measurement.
{"title": "HF replacing CH₃ on (*O)Si(CH₃)₃, with NH₃ as the proton's relay, on α-cristobalite SiO₂(101) with 2.4 OSiMe₃ and 2.4 OH per nm²", "sort": "exchange of an end group", "process": "chemical etching, by neutral molecules or atoms in a vacuum, with no ions, light or solvent", "equation": "(*O)Si(CH₃)₃ + HF(g) + NH₃(g) → (*O)SiF(CH₃)₂ + CH₄(g) + NH₃(g)", "notation": "A star marks an atom that is bound to the rest of the solid, a dot a dangling bond, and (g) one molecule or atom in the gas.", "surface": "α-cristobalite SiO₂(101) with 2.4 OSiMe₃ and 2.4 OH per nm².", "molecules": ["HF, hydrogen fluoride", "NH₃, ammonia"], "series": [{"series": "A molecule breaks one of a surface atom's bonds (the etchant: HF; the surface: α-cristobalite SiO₂(101) with 2.4 OSiMe₃ and 2.4 OH per nm²; the site: 1; the bond: to CH₃; the atom's end groups: (CH₃)₃; the atom's bonds to the solid: 1)", "what_changes": "the proton's relay", "here": "NH₃"}], "method": {"slab": "The slab was cut from the bulk crystal, with two sheets of tetrahedra. Its lowest layers are held at the bulk's places, and their cut bonds are capped with H. Its top was annealed with the learned potential PET-MAD-S 1.6, and r²SCAN+rVV10 then chose among several forms. SiMe₃ took the place of H in half of the silanols. For this record DFT relaxed all but the 40 held atoms of the slab's 160 (Si₃₆C₁₂H₄₈O₆₄), in a periodic cell of 12.86 by 12.86 Å at 99° (1.63 nm²) that is 27.5 Å high.", "dft": "Plane-wave PAW DFT, with a cutoff of 570 eV (around which the plane waves fade out), the Γ point alone, Gaussian smearing of 0.01 eV and a dipole correction. Each gas is one molecule in a box, at the same cutoff. Structures were converged on r²SCAN+rVV10's own forces, to 0.03 eV/Å unless a doubt says otherwise, by our optimiser, in which a learned potential only chooses the next point. Each energy is then a single point with a search for lower electronic states, magnetic ones included. The values in HSE06-D3(BJ), rev-vdW-DF2, RPBE and ωB97M-V are such single points on r²SCAN+rVV10's structures, and not those methods' own minima or saddles. RPBE has no dispersion term, so can put a state that dispersion binds, as it does a large adsorbed molecule, far too high.", "search": "Paths were searched with the potential PET-MAD (PET-MAD-S 1.6, learned from r²SCAN without spin), with D3(BJ) added. From 3 choices of reacting atoms it relaxed 172 poses with the bonds half made, tried to climb from 25 of them to saddles, and drove the bonds from 16 other starts, and found 36 paths, repeats included. 7 of the lowest paths were then tried in DFT. The record gives one that runs downhill from the gas if there is one, and otherwise the lowest, preferring those without side reactions. Each saddle has a negative curvature in DFT, and was followed down on both sides. A lower path, or another reaction altogether, may exist. Any barrier between the gas and the path's start wasn't searched for in DFT. Beside those counts, a second search from 34 new starts, with another learned potential, offered DFT two further paths. The lowest product was also sought by a second search, from new starts. Adsorbed forms were then sought again, by 236 relaxations on PET-MAD, this time also keeping those in which a proton passes to a base. DFT relaxed 3 of the new forms.", "clusters": "A value “on a cluster” is the slab's in ωB97M-V, plus the named method's less ωB97M-V's on C3H14FNOSi, which is cut from each structure around the reacting atoms, with H on its 1 cut bonds. A gas is its own cluster. Those runs are the DFT code's, all-electron and scalar-relativistic, with the functionals in x2c-TZVPPall with added diffuse functions, and with no counterpoise correction. CCSD(T) is on restricted Hartree–Fock orbitals, with a frozen core and frozen natural orbitals, in x2c-TZVPPall, and MP2 adds the step to x2c-QZVPPall with diffuse functions, without extrapolating. Whatever the cluster leaves out, such as most of a molecule's binding by dispersion, stays the hybrid's. As a test of the cut, the change from r²SCAN+rVV10 to ωB97M-V in the barrier differs by 0.06 eV between cluster and slab, or 3% of that value. The lowest product has a cluster of its own, around its reacting atoms and any other changed bonds, which is cut from the surface before the step too. No test of that cut is given.", "zero_point_terms": "They are harmonic, from the vibrations of 20 atoms at and around the reacting bonds, with all the others held.", "warnings": "The optimiser's points go through the program's interface for dynamics, which can warn of a trajectory's energy whenever the search jumps to an unrelated structure. A real change of electronic state at a given structure shows against its single point, and is then listed as a doubt."}, "known_errors": ["Where 17 saddles from the same search were set against experiments, mostly for small molecules on silicon and metals, r²SCAN+rVV10's energy from the gas was off by 0.38 eV on average (70% of their mean size), and too low in 16. Against seven measured activation energies of eliminations from silanes, halodisilanes and germanes in the gas, r²SCAN+rVV10 with zero-point terms was off by 0.18 eV on average (8%), and missed our mark on the changes between like reactions (0.28 eV off, or about 100% of their mean size). On those molecules ωB97M-V (7%) and CCSD(T) (5%) met our marks. The highest step of one atom's removal didn't predict the measured activation energies of eight whole etches of Si and SiO₂, and missed our mark. Three of those, all by halogens or their atoms, had a stage for which no path to a stable product was found, and the other five were off by 0.8 eV on average (about 80%).", "In a random 44 steps with a whole barrier, a harder search from another seed moved that by a mean 0.04 eV (3%), and lowered no highest saddle by over 0.05 eV, but in two it found only a barrier 0.3 or 0.5 eV (5 or 48%) higher. Of eight with a partial or stray path, it lowered one by 1.05 eV (75% of those barriers' mean). Of 11 with no barrier, it gave a saddle in one. ", "Energies are electronic ones, extrapolated to no smearing, with no zero-point, thermal or entropy terms and no spin–orbit coupling. They hold for this slab and coverage, and the slab's size wasn't varied for this case.", "A lower adsorbed form may still lie nearby. "], "doubts": ["Some of these results are doubtful; see the notes after them."], "reacting_bonds": {"mechanism_searched": "The reacting Si atom gains F, and the C atom from which it parts gains H. The proton goes by way of NH₃, which takes it and gives up one of its own.", "site_and_mechanism": "by a relay", "bonds_to_form": ["Si134–F161", "N163–H162", "C139–H164"], "bonds_to_break": ["F161–H162", "N163–H164", "Si134–C139"]}, "outcome": "One saddle was found on the path.", "values": [{"quantity": "barrier", "definition": "The energy of the saddle less that of the adsorbed complex. The path itself starts 0.53 eV above the latter, and no barrier between those two was calculated.", "eV": {"r²SCAN+rVV10": 2.13, "CCSD(T) on a cluster": 2.23, "HSE06-D3(BJ)": 2.25, "rev-vdW-DF2": 2.19, "RPBE": 2.22, "ωB97M-V": 2.17}, "agreement": "The slab's 4 methods with dispersion span 0.12 eV, or 6% of r²SCAN+rVV10's value.", "zero_point_term_to_add_eV": {"r²SCAN+rVV10": -0.04}}, {"quantity": "saddle's energy from the gas", "definition": "The energy of the saddle less that of the reactants apart. It's negative where the saddle lies below the gas's level.", "eV": {"r²SCAN+rVV10": 0.57, "CCSD(T) on a cluster": 0.95, "HSE06-D3(BJ)": 0.83, "rev-vdW-DF2": 0.71, "RPBE": 1.71, "ωB97M-V": 0.82}, "agreement": "The slab's 4 methods with dispersion agree on the sign, and span 0.26 eV, or 46% of r²SCAN+rVV10's value. RPBE, without dispersion, has the same sign as r²SCAN+rVV10.", "zero_point_term_to_add_eV": {"r²SCAN+rVV10": 0.14}}, {"quantity": "reverse barrier", "definition": "The energy of the saddle less that of the path's end.", "eV": {"r²SCAN+rVV10": 3.09, "CCSD(T) on a cluster": 3.38, "HSE06-D3(BJ)": 3.2, "rev-vdW-DF2": 3.1, "RPBE": 3.51, "ωB97M-V": 3.23}, "agreement": "The slab's 4 methods with dispersion span 0.14 eV, or 5% of r²SCAN+rVV10's value.", "zero_point_term_to_add_eV": {"r²SCAN+rVV10": -0.03}}, {"quantity": "adsorption energy", "definition": "The energy of the adsorbed complex less that of the reactants apart. It's negative where the gas binds, and includes a proton's move to a base. Only places near the reacting sites were searched.", "eV": {"r²SCAN+rVV10": -1.56, "CCSD(T) on a cluster": -1.28, "HSE06-D3(BJ)": -1.42, "rev-vdW-DF2": -1.48, "RPBE": -0.52, "ωB97M-V": -1.35}, "agreement": "The slab's 4 methods with dispersion agree on the sign, and span 0.21 eV, or 13% of r²SCAN+rVV10's value. RPBE, without dispersion, has the same sign as r²SCAN+rVV10.", "zero_point_term_to_add_eV": {"r²SCAN+rVV10": 0.18}}, {"quantity": "reaction energy", "definition": "The energy of the products apart less that of the reactants apart. It's negative where the step releases energy. The surface after was relaxed from this path's end, and may not be in its lowest form.", "eV": {"r²SCAN+rVV10": -1.87, "CCSD(T) on a cluster": -1.78, "HSE06-D3(BJ)": -1.71, "rev-vdW-DF2": -1.77, "RPBE": -2.09, "ωB97M-V": -1.77}, "agreement": "The slab's 4 methods with dispersion agree on the sign, and span 0.16 eV, or 9% of r²SCAN+rVV10's value. RPBE, without dispersion, has the same sign as r²SCAN+rVV10.", "zero_point_term_to_add_eV": {"r²SCAN+rVV10": 0.02}}, {"quantity": "reaction energy to the lowest product found", "definition": "The same equation's energy, to the lowest product of a separate search over sites and conformers, which a learned potential proposed and DFT relaxed. No path to that product was calculated. This case's series take this value. Its route or site: by a relay. In it Si134 is bonded to F161, O133, C139 and C135; F161 is bonded to Si134.", "eV": {"r²SCAN+rVV10": -2.02, "CCSD(T) on a cluster": -1.93, "HSE06-D3(BJ)": -1.88, "rev-vdW-DF2": -1.96, "RPBE": -2.22, "ωB97M-V": -1.92}, "agreement": "The slab's 4 methods with dispersion agree on the sign, and span 0.14 eV, or 7% of r²SCAN+rVV10's value. RPBE, without dispersion, has the same sign as r²SCAN+rVV10."}, {"quantity": "reaction energy before anything leaves", "definition": "The energy of the path's end less that of the reactants apart.", "eV": {"r²SCAN+rVV10": -2.52, "CCSD(T) on a cluster": -2.43, "HSE06-D3(BJ)": -2.37, "rev-vdW-DF2": -2.39, "RPBE": -1.8, "ωB97M-V": -2.41}, "agreement": "The slab's 4 methods with dispersion agree on the sign, and span 0.15 eV, or 6% of r²SCAN+rVV10's value. RPBE, without dispersion, has the same sign as r²SCAN+rVV10.", "zero_point_term_to_add_eV": {"r²SCAN+rVV10": 0.17}}, {"quantity": "desorption energy of what leaves", "definition": "The energy of the products apart less that of the path's end. It includes the surface's relaxation afterwards, and no barrier to it was searched for. In r²SCAN+rVV10 its surface after the step lies 0.16 eV above the lowest product found, so a better way to the gas may need up to that much less.", "eV": {"r²SCAN+rVV10": 0.66, "CCSD(T) on a cluster": 0.65, "HSE06-D3(BJ)": 0.66, "rev-vdW-DF2": 0.61, "RPBE": -0.29, "ωB97M-V": 0.64}, "agreement": "The slab's 4 methods with dispersion agree on the sign, and span 0.05 eV, or 8% of r²SCAN+rVV10's value. RPBE, without dispersion, has the opposite sign to r²SCAN+rVV10.", "zero_point_term_to_add_eV": {"r²SCAN+rVV10": -0.15}}], "rate_constants": {"about": "log₁₀ of rates in s⁻¹ over one saddle at one site, by harmonic transition-state theory. Each takes its method's energies, and r²SCAN+rVV10's quantum vibrations of the atoms that the zero-point terms cover, with those under 50 cm⁻¹ raised to that. The spread is that of the methods with dispersion. It isn't the whole error, since tunnelling, other paths, anharmonic motion and the other atoms' entropy are left out. None is given where a barrier is too low for the theory, or from a molecule that the method binds by under 3kT. They haven't been checked against measurements, and aren't rates of growth or etching.", "tables": [{"of": "From the adsorbed complex over the saddle. The molecule can desorb instead, so this doesn't rank gases by how readily they react.", "rates": [{"celsius": 25, "log10_per_second": {"r²SCAN+rVV10": -22.9, "CCSD(T) on a cluster": -24.6, "HSE06-D3(BJ)": -25.0, "rev-vdW-DF2": -24.0, "RPBE": -24.5, "ωB97M-V": -23.7}, "spread_in_decades": 2.1}, {"celsius": 250, "log10_per_second": {"r²SCAN+rVV10": -7.6, "CCSD(T) on a cluster": -8.6, "HSE06-D3(BJ)": -8.8, "rev-vdW-DF2": -8.2, "RPBE": -8.5, "ωB97M-V": -8.1}, "spread_in_decades": 1.2}, {"celsius": 600, "log10_per_second": {"r²SCAN+rVV10": 0.5, "CCSD(T) on a cluster": -0.1, "HSE06-D3(BJ)": -0.2, "rev-vdW-DF2": 0.2, "RPBE": 0.0, "ωB97M-V": 0.3}, "spread_in_decades": 0.7}]}, {"of": "Backwards from the path's end over the saddle. The molecule can desorb instead, so this doesn't rank gases by how readily they react.", "rates": [{"celsius": 25, "log10_per_second": {"r²SCAN+rVV10": -41.3, "CCSD(T) on a cluster": -46.2, "HSE06-D3(BJ)": -43.2, "rev-vdW-DF2": -41.5, "RPBE": null, "ωB97M-V": -43.7}, "spread_in_decades": 4.9}, {"celsius": 250, "log10_per_second": {"r²SCAN+rVV10": -19.5, "CCSD(T) on a cluster": -22.3, "HSE06-D3(BJ)": -20.6, "rev-vdW-DF2": -19.6, "RPBE": null, "ωB97M-V": -20.9}, "spread_in_decades": 2.8}, {"celsius": 600, "log10_per_second": {"r²SCAN+rVV10": -8.0, "CCSD(T) on a cluster": -9.6, "HSE06-D3(BJ)": -8.6, "rev-vdW-DF2": -8.0, "RPBE": null, "ωB97M-V": -8.8}, "spread_in_decades": 1.6}]}]}, "notes": ["In the adsorbed complex a proton is already shared or has passed to a base, and no other bond has changed. That is the lowest state found before the highest saddle."], "states": {"about": "All of these are r²SCAN+rVV10's, unless a key names another method. An atom's number is its place in the cell, and a bonded neighbour is any atom within about 1.3 times the sum of the covalent radii, which at a saddle can be a mere contact. Energies count from the surface before the step, with any arriving gas far away. An imaginary wavenumber is from DFT's curvature along a direction that the optimiser's model gave, so its size is a lower limit. Stiff vibrations are the harmonic ones above 1300 cm⁻¹, of the atoms around the reacting bonds alone. A slab's gap and edges are those of the whole thin slab at its k-points, surface states and underside included, so they aren't the material's own. Where a molecule has no bound empty level, its LUMO is a state of its box. The dipole is the whole cell's, and is positive where its positive end is on top.", "in_order": [{"state": "the surface before the step", "is": "a minimum", "lengths_Å": {"Si134–C139": 1.86}, "bonded_neighbours_Å": {"Si134": "O133 1.66, C139 1.86, C135 1.86, C143 1.86", "C139": "H141 1.09, H142 1.09, H140 1.09, Si134 1.86"}, "bader_charges_e": {"Si134": 3.06, "C139": -0.76}, "gap_eV": {"r²SCAN+rVV10": 5.93, "HSE06-D3(BJ)": 6.74}, "band_edges_from_the_vacuum_eV": {"r²SCAN+rVV10": {"highest_filled": -6.86, "lowest_empty": -0.93}, "HSE06-D3(BJ)": {"highest_filled": -7.51, "lowest_empty": -0.78}}, "dipole_e_Å": 0.44}, {"state": "the first arriving gas", "is": "a molecule of HF", "lengths_Å": {"F161–H162": 0.92}, "stiff_vibrations_per_cm": [4095], "bonded_neighbours_Å": {"F161": "H162 0.92", "H162": "F161 0.92"}, "bader_charges_e": {"F161": -0.72, "H162": 0.72}, "homo_lumo_gap_eV": {"r²SCAN+rVV10": 9.73, "HSE06-D3(BJ)": 10.74}}, {"state": "the second arriving gas", "is": "a molecule of NH₃", "lengths_Å": {"N163–H164": 1.01}, "stiff_vibrations_per_cm": [1670, 1671, 3475, 3592, 3594], "bonded_neighbours_Å": {"N163": "H166 1.01, H164 1.01, H165 1.01", "H164": "N163 1.01"}, "bader_charges_e": {"N163": -1.05, "H164": 0.35}, "homo_lumo_gap_eV": {"r²SCAN+rVV10": 6.23, "HSE06-D3(BJ)": 6.76}}, {"state": "the adsorbed complex", "is": "a minimum off the path, the lowest that was found before the step's heavy atoms react, which may lie at another site", "energy_eV": -1.56, "lengths_Å": {"N163–H162": 1.21, "F161–H162": 1.21, "N163–H164": 1.02, "F161–H101": 1.48, "H165–O98": 1.95}, "bonded_neighbours_Å": {"O98": "H102 0.96, Si74 1.64", "H101": "O97 1.01", "F161": "H162 1.21", "H162": "F161 1.21, N163 1.21", "N163": "H166 1.01, H165 1.02, H164 1.02, H162 1.21", "H164": "N163 1.02", "H165": "N163 1.02"}, "bader_charges_e": {"O98": -1.45, "H101": 0.68, "F161": -0.79, "H162": 0.62, "N163": -1.14, "H164": 0.46, "H165": 0.47, "sum over the atoms from the gas": 0.02}, "gap_eV": {"r²SCAN+rVV10": 5.89, "HSE06-D3(BJ)": 6.61}, "dipole_e_Å": 0.56}, {"state": "the path's start", "is": "a minimum", "energy_eV": -1.03, "lengths_Å": {"Si134–F161": 3.45, "N163–H162": 1.55, "C139–H164": 3.08, "F161–H162": 0.99, "N163–H164": 1.02, "Si134–C139": 1.84}}, {"state": "the saddle", "is": "a saddle", "energy_eV": 0.57, "lengths_Å": {"Si134–F161": 1.71, "N163–H162": 1.01, "C139–H164": 1.34, "F161–H162": 2.55, "N163–H164": 1.38, "Si134–C139": 2.08}, "angles_deg": {"H162–F161–Si134": 94, "C139–Si134–F161": 83, "F161–H162–N163": 101, "H164–N163–H162": 108, "N163–H164–C139": 160, "Si134–C139–H164": 72}, "imaginary_wavenumber_per_cm": 964, "bonded_neighbours_Å": {"Si134": "F161 1.71, O133 1.78, C135 1.88, C143 1.88, C139 2.08", "C139": "H142 1.08, H140 1.09, H141 1.10, H164 1.34, Si134 2.08", "F161": "Si134 1.71", "H162": "N163 1.01", "N163": "H166 1.01, H162 1.01, H165 1.01", "H164": "C139 1.34"}, "bader_charges_e": {"Si134": 3.11, "C139": -0.59, "F161": -0.89, "H162": 0.42, "N163": -1.06, "H164": 0.41}, "gap_eV": {"r²SCAN+rVV10": 5.4, "HSE06-D3(BJ)": 6.26}, "dipole_e_Å": 0.28}, {"state": "the path's end", "is": "a minimum", "energy_eV": -2.52, "lengths_Å": {"Si134–F161": 1.61, "N163–H162": 1.01, "C139–H164": 1.09, "F161–H162": 3.75, "N163–H164": 3.25, "Si134–C139": 4.79}, "bonded_neighbours_Å": {"Si134": "F161 1.61, O133 1.63, C143 1.84, C135 1.85", "C139": "H142 1.09, H164 1.09, H141 1.09, H140 1.09", "F161": "Si134 1.61", "H162": "N163 1.01", "N163": "H162 1.01, H166 1.02, H165 1.02", "H164": "C139 1.09"}, "bader_charges_e": {"Si134": 3.16, "C139": 0.01, "F161": -0.88, "H162": 0.37, "N163": -1.1, "H164": -0.01}, "gap_eV": {"r²SCAN+rVV10": 6.0, "HSE06-D3(BJ)": 6.79}, "dipole_e_Å": 0.5}, {"state": "the surface after the step", "is": "a minimum", "lengths_Å": {"Si134–F161": 1.6}, "bonded_neighbours_Å": {"Si134": "F161 1.60, O133 1.63, C143 1.84, C135 1.85", "F161": "Si134 1.60"}, "bader_charges_e": {"Si134": 3.17, "F161": -0.88}, "gap_eV": {"r²SCAN+rVV10": 5.91, "HSE06-D3(BJ)": 6.69}, "band_edges_from_the_vacuum_eV": {"r²SCAN+rVV10": {"highest_filled": -6.81, "lowest_empty": -0.91}, "HSE06-D3(BJ)": {"highest_filled": -7.46, "lowest_empty": -0.78}}, "dipole_e_Å": 0.48}, {"state": "the first leaving gas", "is": "a molecule of CH₄", "lengths_Å": {"C139–H164": 1.09}, "bonded_neighbours_Å": {"C139": "H164 1.09, H141 1.09, H140 1.09, H142 1.09", "H164": "C139 1.09"}, "bader_charges_e": {"C139": 0.02, "H164": 0.0}, "homo_lumo_gap_eV": {"r²SCAN+rVV10": 9.74, "HSE06-D3(BJ)": 10.18}}, {"state": "the second leaving gas", "is": "a molecule of NH₃", "lengths_Å": {"N163–H162": 1.01}, "stiff_vibrations_per_cm": [1669, 1669, 3474, 3591, 3592], "bonded_neighbours_Å": {"H162": "N163 1.01", "N163": "H162 1.01, H166 1.01, H165 1.01"}, "bader_charges_e": {"H162": 0.35, "N163": -1.05}, "homo_lumo_gap_eV": {"r²SCAN+rVV10": 6.23, "HSE06-D3(BJ)": 6.76}}]}, "structures": {"about": "Positions in Å of the reacting groups and the atoms that hold them, with the vacuum along +z. The minima and saddles are r²SCAN+rVV10's. The slab is periodic in its plane, so two bonded atoms may be printed a cell apart.", "the path's start": "O133 8.86 8.15 14.29; Si134 8.08 8.26 15.76; C135 9.29 8.62 17.12; C139 6.94 9.70 15.60; H140 6.55 9.99 16.57; H141 7.49 10.54 15.18; H142 6.11 9.49 14.92; C143 7.22 6.63 16.04; F161 6.02 8.60 18.51; H162 5.28 8.50 17.86; N163 4.16 8.36 16.80; H164 4.49 7.87 15.98; H165 3.86 9.28 16.49; H166 3.34 7.87 17.14", "the saddle": "O133 8.84 8.33 14.41; Si134 8.49 8.46 16.15; C135 9.78 9.75 16.58; C139 6.72 9.33 15.48; H140 5.90 9.65 16.11; H141 7.43 10.17 15.54; H142 6.44 9.28 14.44; C143 8.91 6.65 16.41; F161 7.72 8.58 17.67; H162 6.07 6.70 17.18; N163 5.76 6.94 16.24; H164 6.47 8.06 15.85; H165 4.77 7.15 16.25; H166 5.89 6.15 15.63", "the path's end": "O133 8.72 8.47 14.33; Si134 9.13 8.43 15.91; C135 10.25 9.84 16.33; C139 4.48 8.27 17.05; H140 3.56 8.53 16.55; H141 4.42 8.55 18.10; H142 5.32 8.78 16.60; C143 9.74 6.75 16.36; F161 7.76 8.66 16.71; H162 6.61 5.12 16.23; N163 6.56 5.23 15.22; H164 4.64 7.20 16.97; H165 6.25 6.19 15.03; H166 5.81 4.62 14.90"}, "notes_on_the_results": {"doubts": ["The groups are crowded, and this is one of several ways to place them.", "The path's start lies 0.53 eV above the adsorbed complex. No path up to it was converged, so a higher saddle may lie there."]}, "run_times": ["search for the step's paths with the learned potential PET-MAD and D3(BJ) (166 atoms): 8,092 s on 16 vCPUs (AMD EPYC).", "starts for a second search with the learned potential PET-MAD and D3(BJ) (166 atoms): 485 s on 8 vCPUs (AMD EPYC).", "searches for saddles and their ends with a learned potential, and not DFT (166 atoms): 228 s on one shared H100.", "single points on a second search's paths with the learned potential PET-MAD and D3(BJ) (166 atoms): 320 s on 4 vCPUs (AMD EPYC).", "r²SCAN+rVV10 relaxation, with the learned potential PET-MAD choosing the steps, 16 runs (157 to 166 atoms): 54 to 283 s each on 16 vCPUs (AMD EPYC, Intel Xeon).", "r²SCAN+rVV10 single point, with a search for lower electronic states, 19 runs (157 to 166 atoms): 72 to 317 s each on 16 vCPUs (AMD EPYC, Intel Xeon).", "r²SCAN+rVV10 relaxation of a molecule in the DFT code, with the learned potential PET-MAD choosing the steps, 6 runs (2 to 5 atoms): 11 to 37 s each on 8 vCPUs (AMD EPYC).", "r²SCAN+rVV10 single point of a molecule in the DFT code, with a search for lower electronic states, 6 runs (2 to 5 atoms): 17 to 33 s each on 8 vCPUs (AMD EPYC).", "r²SCAN+rVV10 search for saddles and their ends in the DFT code, with the learned potential PET-MAD choosing the steps (166 atoms): 1,824 s on 16 vCPUs (AMD EPYC).", "search for the lowest product with the learned potential PET-MAD and D3(BJ), 2 runs (162 to 166 atoms): 538 to 609 s each on 16 vCPUs (Intel Xeon).", "first guesses at the step's saddles with the learned potential PET-MAD and D3(BJ) (162 atoms): 598 s on 16 vCPUs (AMD EPYC).", "relaxations with a learned potential, and not DFT (157 atoms): 28 s on one shared H100.", "checks of the proposed structures with the learned potential PET-MAD and D3(BJ) (162 atoms): 66 s on 8 vCPUs (Intel Xeon).", "rev-vdW-DF2 single point, with a search for lower electronic states, 2 runs (157 to 160 atoms): 80 to 133 s each on 16 vCPUs (AMD EPYC, Intel Xeon).", "RPBE single point, with a search for lower electronic states, 2 runs (157 to 160 atoms): 41 to 95 s each on 16 vCPUs (AMD EPYC, Intel Xeon).", "HSE06-D3(BJ) single point, with a search for lower electronic states (157 atoms): 675 s on 16 vCPUs (Intel Xeon).", "ωB97M-V single point, with a search for lower electronic states (157 atoms): 615 s on 16 vCPUs (AMD EPYC).", "rev-vdW-DF2 single point of a molecule in the DFT code, with a search for lower electronic states, 4 runs (2 to 5 atoms): 9 to 15 s each on 8 vCPUs (AMD EPYC).", "RPBE single point of a molecule in the DFT code, with a search for lower electronic states, 4 runs (2 to 5 atoms): 6 to 8 s each on 8 vCPUs (AMD EPYC).", "HSE06-D3(BJ) single point of a molecule in the DFT code, with a search for lower electronic states, 4 runs (2 to 5 atoms): 10 to 17 s each on 8 vCPUs (AMD EPYC).", "ωB97M-V single point of a molecule in the DFT code, with a search for lower electronic states, 4 runs (2 to 5 atoms): 30 to 50 s each on 8 vCPUs (AMD EPYC).", "HSE06-D3(BJ) single point, with a search for lower electronic states (160 atoms): 18 s on one H100.", "ωB97M-V single point, with a search for lower electronic states (160 atoms): 34 s on one H100.", "rev-vdW-DF2 single points on 4 structures in the DFT code, with a search for lower electronic states (166 atoms): 214 s on 16 vCPUs (AMD EPYC).", "RPBE single points on 4 structures in the DFT code, with a search for lower electronic states (166 atoms): 564 s on 16 vCPUs (Intel Xeon).", "HSE06-D3(BJ) single points on 4 structures in the DFT code, with a search for lower electronic states (166 atoms): 1,243 s on 16 vCPUs (AMD EPYC).", "ωB97M-V single points on 4 structures in the DFT code, with a search for lower electronic states (166 atoms): 2,315 s on 16 vCPUs (AMD EPYC).", "r²SCAN+rVV10 force constants by finite differences in the DFT code, 5 runs (157 to 166 atoms): 774 to 3,642 s each on 16 vCPUs (AMD EPYC, Intel Xeon).", "r²SCAN+rVV10 force constants by finite differences in the DFT code, 4 runs (2 to 5 atoms): 25 to 72 s each on 8 vCPUs (AMD EPYC).", "search for adsorbed complexes with the learned potential PET-MAD and D3(BJ), 2 runs (166 atoms): 1,280 to 1,491 s each on 16 vCPUs (AMD EPYC).", "single points of a molecule or a capped cluster in HSE06-D3(BJ), ωB97M-V, r²SCAN+rVV10, in a triple-zeta basis, in the DFT code, 10 runs (2 to 21 atoms): 3 to 35 s each on 8 vCPUs (AMD EPYC, AMD EPYC 9755, Intel Xeon).", "CCSD(T) of a molecule or a capped cluster in a triple-zeta basis, with MP2 in a quadruple-zeta one, in the DFT code, 7 runs (2 to 15 atoms): 4 to 112 s each on 8 vCPUs (AMD EPYC, AMD EPYC 9755).", "CCSD(T) of a molecule or a capped cluster in a triple-zeta basis, with MP2 in a quadruple-zeta one, in the DFT code, 3 runs (21 atoms): 60 to 80 s each on 16 vCPUs (AMD EPYC, Intel Xeon)."]}